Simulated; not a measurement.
{"formula": "PrOF", "space_group": "R-3m", "property": "relaxed structure and formation energy", "method": {"name": "r²SCAN", "program": "our DFT code", "known_error": "On compounds of trivalent lanthanides with 4f in the core in our tests, it missed measured volumes by 1.5% and five formation enthalpies by 0.1 eV per atom on average. Its competing phases and elements may have used any of our builds. Put on one zero, their energies agreed within 0.13 meV per atom in nine of ten, but about one magnetic run in fifty ended in another state."}, "notes": ["A learned potential took the relaxation's first steps, and DFT finished it. No distortion of lower symmetry was looked for, except any that an order of spins or orbitals brings, so the crystal may be unstable against one.", "The hull is built from a list of measured and predicted phases of these elements, in the same method. Most of those were relaxed by a learned potential and then loosely by DFT, which in a few left the potential's cell as it was.", "The formation energy is relative to double hcp Pr, O₂ molecules and F₂ molecules.", "The relaxed crystal is itself among the listed phases, one from the Materials Project.", "Pr is calculated as trivalent, with its 4f electrons held in the core, so their moment and levels are left out. Its PAW file is pslibrary's, regenerated with an added f projector that was set by agreement with VASP.", "Holding 4f in the core leaves false steps in formation energy from one lanthanide to the next. In our tests against measurement, and relative to La₂O₃, the sesquioxides in plain r²SCAN are bound too weakly by 0.4 eV for each Pr, 0.25 for Nd and 0.1 for Sm, and too strongly by up to 0.1 for Tb to Er and 0.2 for Tm. Gd's and Lu's, with 4f in the valence, are 0.15 and 0.2 too weak on that scale. The steps are smaller in alloys. The energy above the hull mostly cancels these steps. A frozen 4f shell overstates the lanthanides' contraction. In our r²SCAN tests against measured cells, insulators' volumes were typically 2% too large with Pr or Nd and 1 to 2% too small with Dy to Tm, against 0.5% too large with Y, La or Lu. Pr's filled 4f level can really lie above the anions' bands, and narrow the gap greatly. Pr₂O₃'s measured optical gap is 3.9 eV (quoted by Boust et al., arXiv:2110.00400), while in our test HSE06 gave 5.3 with Pr's 4f shell frozen.", "The gap in r²SCAN is usually too narrow, unless a real 4f level lies inside it."], "caution": "Some of these results are doubtful; see the notes after them.", "structure": {"cell": {"a": 4.009, "c": 19.956}, "sites": [["Pr", "6c", 0, 0, 0.2421], ["O", "6c", 0, 0, 0.1217], ["F", "6c", 0, 0, 0.3698]], "relaxed_in": "r²SCAN", "before_relaxation": {"source": "a calculated one from the Materials Project", "space_group": "R-3m", "cell": {"a": 4.001, "c": 19.903}, "sites": [["Pr", "6c", 0, 0, 0.2421], ["O", "6c", 0, 0, 0.1217], ["F", "6c", 0, 0, 0.3699]]}}, "values": {"formation_energy_eV_per_atom": -4.044, "energy_above_hull_meV_per_atom": 0, "band_gap_eV": 4.84, "gap_is_direct": true, "least_direct_gap_eV": 4.84, "density_g_per_cm3": 6.31, "volume_Å3_per_atom": 15.43, "magnetic_order_without_4f_moments": "none", "dimensions_of_bonding": 3, "is_polar": false, "nearest_neighbours_Å": {"Pr–O": 2.39, "Pr–F": 2.55}, "neighbours": {"Pr": "4 O (3 at 2.39 and 1 at 2.40 Å) and 4 F (1 at 2.55 and 3 at 2.56 Å) [PrO₄F₄ cube]", "O": "4 Pr (3 at 2.39 and 1 at 2.40 Å)", "F": "4 Pr (1 at 2.55 and 3 at 2.56 Å)"}, "shortest_distances_of_other_pairs_Å": {"Pr–Pr": 3.8}, "lowest_mixture_of_other_formulas": [{"formula": "Pr5O4F7", "space_group": "C2", "share_of_atoms": 0.762, "formation_energy_eV_per_atom": -4.125, "structure_is_by_analogy": true}, {"formula": "Pr2O3", "space_group": "Ia-3", "share_of_atoms": 0.238, "formation_energy_eV_per_atom": -3.548, "structure_is_from": "the Materials Project"}], "energy_above_that_mixture_meV_per_atom": -56}, "measured": ["Measured on PrOF (phase not stated): density 6.4 g/cm³."], "notes_on_the_results": {"notes": ["Through its 4 O and 4 F, Pr shares edges with 12 Pr.", "Another structure of this formula, one built by analogy with a form of TmOF, in space group P4/nmm, lies 11 meV per atom above the crystal.", "Not all of this formula's structures in our list were calculated, and another may lie nearer to the crystal in energy than the one that is 11 meV per atom higher.", "No moments survive from a start with parallel spins.", "The band gap is direct, at a point near k = (0.33, 0.34, 0.02). Here k is in the reciprocal axes of the conventional cell."]}, "run_times": {"relaxation_and_ground_state": ["The learned potential PET-OMat, first guess at the structure, which DFT may not use (6 atoms): 12 s on 4 vCPUs (AMD EPYC).", "Our DFT code, r²SCAN single point, 2 runs (6 atoms): 3 s (500 k-points) and 4 s (108 k-points, spin-polarised) on 4 vCPUs (AMD EPYC 9R45).", "Our DFT code, r²SCAN relaxation (6 atoms, 108 k-points, 6 steps): 5 s on 4 vCPUs (Intel Xeon 6975P-C).", "Our DFT code, r²SCAN single point with band energies, 3 runs (6 atoms, 108 k-points): from 4 s (bands at 38 k-points) to 7 s (bands at 68 k-points) on 4 vCPUs, summing to 17 s.", "Together these used 2.7 vCPU-minutes."]}}